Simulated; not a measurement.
{"series": "recombinative desorption, as the reaction changes (crystal: GaAs; face: (111)A-2×2; cover of the other sites: none; site: two bonded surface atoms)", "what_changes": "the reaction", "about": "These values are gathered from the members' own records, and the series may have further members that aren't given here. A pair of members is compared in the methods that have both. The methods disagree on it if two put it in opposite orders, each by more than any stated margin, and it's otherwise too close to tell if one is within that margin. Signs are counted likewise. A percentage is null where the mean size is within the margin. Agreement between methods doesn't show that they're right.", "quantities": [{"quantity": "the barrier from the lowest earlier minimum on the surface to the saddle, in eV", "methods_and_checks": ["Plane-wave PAW DFT on slabs in the DFT code, with no zero-point terms. A learned potential proposed the structures, r²SCAN+rVV10 converged them, and any other method is a single point on those. This sort of step missed our check against measurements. Against 6 measured barriers to the desorption of H₂ from Si, Ge and diamond, and of HCl and HBr from Ge, with zero-point terms added and the lowest of our mechanisms for each, r²SCAN+rVV10 was off by 0.33 eV on average (15% of their mean size), and too high in 4. On the same structures the error was 0.34 eV (15%) in HSE06-D3(BJ), 0.43 eV (19%) in rev-vdW-DF2, 0.49 eV (21%) in RPBE. Of 8 differences over 0.3 eV between those cases, r²SCAN+rVV10 had the right sign in 8, and was off by 0.63 eV (39%) on average. Most of the references rest on desorption peaks with an assumed prefactor, and are uncertain by about 15%. The largest misses, on diamond, are each for one mechanism. RPBE has no dispersion term, so can put a state that dispersion binds, as it does a large adsorbed molecule, far too high. The methods' agreement is therefore also counted without it."], "members": [{"member": "CH₃* + H* → CH₄(g), at two bonded surface atoms (Ga–CH₃ and As–H)", "note": "Its own record lists a doubt.", "r²SCAN+rVV10": 1.5, "HSE06-D3(BJ)": 1.56, "rev-vdW-DF2": 1.36, "RPBE": 1.44, "ωB97M-V": 1.76}, {"member": "Cl* + H* → HCl(g), at two bonded surface atoms (Ga–Cl and As–H)", "r²SCAN+rVV10": 1.12, "HSE06-D3(BJ)": 1.18, "rev-vdW-DF2": 0.95, "RPBE": 1.02, "ωB97M-V": 1.37}, {"member": "C₂H₅* + H* → C₂H₆(g), at two bonded surface atoms (Ga–C₂H₅ and As–H)", "note": "Its own record lists a doubt.", "r²SCAN+rVV10": 1.42, "HSE06-D3(BJ)": 1.48, "rev-vdW-DF2": 1.29, "RPBE": 1.4, "ωB97M-V": 1.69}, {"member": "H* + H* → H₂(g), at two bonded surface atoms (Ga–H and As–H)", "note": "Its own record lists a doubt.", "r²SCAN+rVV10": 1.32, "HSE06-D3(BJ)": 1.37, "rev-vdW-DF2": 1.18, "RPBE": 1.23, "ωB97M-V": 1.58}], "agreement": {"margin": 0.03, "all methods but RPBE": {"on_each_member's_sign": {"agree": 4, "disagree": 0}, "on_each_pair's_order": {"agree": 6, "disagree": 0}}, "all methods": {"on_each_member's_sign": {"agree": 4, "disagree": 0}, "on_each_pair's_order": {"agree": 6, "disagree": 0}}, "HSE06-D3(BJ) against r²SCAN+rVV10": {"on_each_member's_sign": {"agree": 4, "disagree": 0}, "on_each_pair's_order": {"agree": 6, "disagree": 0}, "mean_difference": 0.0575, "mean_absolute_difference_as_percent_of_the_mean_size": 4.3, "mean_absolute_difference_in_changes_between_members_as_percent_of_their_mean_size": 2.4}, "rev-vdW-DF2 against r²SCAN+rVV10": {"on_each_member's_sign": {"agree": 4, "disagree": 0}, "on_each_pair's_order": {"agree": 6, "disagree": 0}, "mean_difference": -0.145, "mean_absolute_difference_as_percent_of_the_mean_size": 10.8, "mean_absolute_difference_in_changes_between_members_as_percent_of_their_mean_size": 9.7}, "ωB97M-V against r²SCAN+rVV10": {"on_each_member's_sign": {"agree": 4, "disagree": 0}, "on_each_pair's_order": {"agree": 6, "disagree": 0}, "mean_difference": 0.26, "mean_absolute_difference_as_percent_of_the_mean_size": 19.4, "mean_absolute_difference_in_changes_between_members_as_percent_of_their_mean_size": 4.8}, "RPBE against r²SCAN+rVV10": {"on_each_member's_sign": {"agree": 4, "disagree": 0}, "on_each_pair's_order": {"agree": 6, "disagree": 0}, "mean_difference": -0.0675, "mean_absolute_difference_as_percent_of_the_mean_size": 5.0, "mean_absolute_difference_in_changes_between_members_as_percent_of_their_mean_size": 21.8}}}, {"quantity": "the largest rise on the whole way from the reactants to the products, any desorption included, in eV", "methods_and_checks": ["Plane-wave PAW DFT on slabs in the DFT code, with no zero-point terms. A learned potential proposed the structures, r²SCAN+rVV10 converged them, and any other method is a single point on those. This sort of step missed our check against measurements. Against 6 measured barriers to the desorption of H₂ from Si, Ge and diamond, and of HCl and HBr from Ge, with zero-point terms added and the lowest of our mechanisms for each, r²SCAN+rVV10 was off by 0.33 eV on average (15% of their mean size), and too high in 4. On the same structures the error was 0.34 eV (15%) in HSE06-D3(BJ), 0.43 eV (19%) in rev-vdW-DF2, 0.49 eV (21%) in RPBE. Of 8 differences over 0.3 eV between those cases, r²SCAN+rVV10 had the right sign in 8, and was off by 0.63 eV (39%) on average. Most of the references rest on desorption peaks with an assumed prefactor, and are uncertain by about 15%. The largest misses, on diamond, are each for one mechanism. RPBE has no dispersion term, so can put a state that dispersion binds, as it does a large adsorbed molecule, far too high. The methods' agreement is therefore also counted without it."], "members": [{"member": "CH₃* + H* → CH₄(g), at two bonded surface atoms (Ga–CH₃ and As–H)", "note": "Its own record lists a doubt.", "r²SCAN+rVV10": 1.5, "HSE06-D3(BJ)": 1.56, "rev-vdW-DF2": 1.36, "RPBE": 1.44, "ωB97M-V": 1.76}, {"member": "Cl* + H* → HCl(g), at two bonded surface atoms (Ga–Cl and As–H)", "r²SCAN+rVV10": 1.12, "HSE06-D3(BJ)": 1.18, "rev-vdW-DF2": 0.95, "RPBE": 1.02, "ωB97M-V": 1.37}, {"member": "C₂H₅* + H* → C₂H₆(g), at two bonded surface atoms (Ga–C₂H₅ and As–H)", "note": "Its own record lists a doubt.", "r²SCAN+rVV10": 1.42, "HSE06-D3(BJ)": 1.48, "rev-vdW-DF2": 1.29, "RPBE": 1.4, "ωB97M-V": 1.69}, {"member": "H* + H* → H₂(g), at two bonded surface atoms (Ga–H and As–H)", "note": "Its own record lists a doubt.", "r²SCAN+rVV10": 1.32, "HSE06-D3(BJ)": 1.37, "rev-vdW-DF2": 1.18, "RPBE": 1.23, "ωB97M-V": 1.58}], "agreement": {"margin": 0.03, "all methods but RPBE": {"on_each_member's_sign": {"agree": 4, "disagree": 0}, "on_each_pair's_order": {"agree": 6, "disagree": 0}}, "all methods": {"on_each_member's_sign": {"agree": 4, "disagree": 0}, "on_each_pair's_order": {"agree": 6, "disagree": 0}}, "HSE06-D3(BJ) against r²SCAN+rVV10": {"on_each_member's_sign": {"agree": 4, "disagree": 0}, "on_each_pair's_order": {"agree": 6, "disagree": 0}, "mean_difference": 0.0575, "mean_absolute_difference_as_percent_of_the_mean_size": 4.3, "mean_absolute_difference_in_changes_between_members_as_percent_of_their_mean_size": 2.4}, "rev-vdW-DF2 against r²SCAN+rVV10": {"on_each_member's_sign": {"agree": 4, "disagree": 0}, "on_each_pair's_order": {"agree": 6, "disagree": 0}, "mean_difference": -0.145, "mean_absolute_difference_as_percent_of_the_mean_size": 10.8, "mean_absolute_difference_in_changes_between_members_as_percent_of_their_mean_size": 9.7}, "ωB97M-V against r²SCAN+rVV10": {"on_each_member's_sign": {"agree": 4, "disagree": 0}, "on_each_pair's_order": {"agree": 6, "disagree": 0}, "mean_difference": 0.26, "mean_absolute_difference_as_percent_of_the_mean_size": 19.4, "mean_absolute_difference_in_changes_between_members_as_percent_of_their_mean_size": 4.8}, "RPBE against r²SCAN+rVV10": {"on_each_member's_sign": {"agree": 4, "disagree": 0}, "on_each_pair's_order": {"agree": 6, "disagree": 0}, "mean_difference": -0.0675, "mean_absolute_difference_as_percent_of_the_mean_size": 5.0, "mean_absolute_difference_in_changes_between_members_as_percent_of_their_mean_size": 21.8}}}, {"quantity": "the reaction energy, in eV", "methods_and_checks": ["Plane-wave PAW DFT on slabs in the DFT code, with no zero-point terms. A learned potential proposed the structures, r²SCAN+rVV10 converged them, and any other method is a single point on those. This sort of step missed our check against measurements. Against 6 measured barriers to the desorption of H₂ from Si, Ge and diamond, and of HCl and HBr from Ge, with zero-point terms added and the lowest of our mechanisms for each, r²SCAN+rVV10 was off by 0.33 eV on average (15% of their mean size), and too high in 4. On the same structures the error was 0.34 eV (15%) in HSE06-D3(BJ), 0.43 eV (19%) in rev-vdW-DF2, 0.49 eV (21%) in RPBE. Of 8 differences over 0.3 eV between those cases, r²SCAN+rVV10 had the right sign in 8, and was off by 0.63 eV (39%) on average. Most of the references rest on desorption peaks with an assumed prefactor, and are uncertain by about 15%. The largest misses, on diamond, are each for one mechanism. RPBE has no dispersion term, so can put a state that dispersion binds, as it does a large adsorbed molecule, far too high. The methods' agreement is therefore also counted without it."], "members": [{"member": "CH₃* + H* → CH₄(g), at two bonded surface atoms (Ga–CH₃ and As–H)", "note": "Its own record lists a doubt.", "r²SCAN+rVV10": -0.43, "HSE06-D3(BJ)": -0.41, "rev-vdW-DF2": -0.63, "RPBE": -0.92, "ωB97M-V": -0.42}, {"member": "Cl* + H* → HCl(g), at two bonded surface atoms (Ga–Cl and As–H)", "r²SCAN+rVV10": 1.11, "HSE06-D3(BJ)": 1.12, "rev-vdW-DF2": 0.85, "RPBE": 0.57, "ωB97M-V": 1.09}, {"member": "C₂H₅* + H* → C₂H₆(g), at two bonded surface atoms (Ga–C₂H₅ and As–H)", "note": "Its own record lists a doubt.", "r²SCAN+rVV10": -0.39, "HSE06-D3(BJ)": -0.36, "rev-vdW-DF2": -0.59, "RPBE": -1.02, "ωB97M-V": -0.38}, {"member": "H* + H* → H₂(g), at two bonded surface atoms (Ga–H and As–H)", "note": "Its own record lists a doubt.", "r²SCAN+rVV10": -0.1, "HSE06-D3(BJ)": -0.07, "rev-vdW-DF2": -0.33, "RPBE": -0.45, "ωB97M-V": -0.07}], "agreement": {"margin": 0.03, "all methods but RPBE": {"on_each_member's_sign": {"agree": 4, "disagree": 0}, "on_each_pair's_order": {"agree": 6, "disagree": 0}}, "all methods": {"on_each_member's_sign": {"agree": 4, "disagree": 0}, "on_each_pair's_order": {"agree": 5, "disagree": 1}}, "HSE06-D3(BJ) against r²SCAN+rVV10": {"on_each_member's_sign": {"agree": 4, "disagree": 0}, "on_each_pair's_order": {"agree": 6, "disagree": 0}, "mean_difference": 0.0225, "mean_absolute_difference_as_percent_of_the_mean_size": 4.4, "mean_absolute_difference_in_changes_between_members_as_percent_of_their_mean_size": 1.4}, "rev-vdW-DF2 against r²SCAN+rVV10": {"on_each_member's_sign": {"agree": 4, "disagree": 0}, "on_each_pair's_order": {"agree": 6, "disagree": 0}, "mean_difference": -0.223, "mean_absolute_difference_as_percent_of_the_mean_size": 43.8, "mean_absolute_difference_in_changes_between_members_as_percent_of_their_mean_size": 4.3}, "ωB97M-V against r²SCAN+rVV10": {"on_each_member's_sign": {"agree": 4, "disagree": 0}, "on_each_pair's_order": {"agree": 6, "disagree": 0}, "mean_difference": 0.0075, "mean_absolute_difference_as_percent_of_the_mean_size": 3.4, "mean_absolute_difference_in_changes_between_members_as_percent_of_their_mean_size": 3.1}, "RPBE against r²SCAN+rVV10": {"on_each_member's_sign": {"agree": 4, "disagree": 0}, "on_each_pair's_order": {"agree": 5, "disagree": 1}, "mean_difference": -0.503, "mean_absolute_difference_as_percent_of_the_mean_size": 99.0, "mean_absolute_difference_in_changes_between_members_as_percent_of_their_mean_size": 18.1}}}]}